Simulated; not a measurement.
{"formula": "YSc2Cu2", "space_group": "Cmcm", "property": "electric field gradients and quadrupole couplings", "method": {"name": "r²SCAN", "program": "dft", "known_error": "In our tests on 74 crystals, 83 quadrupole couplings of various elements lay typically 10% from the measured ones, and within 25% four times in five, though small ones can be far off."}, "notes": ["The gradients are for atoms at rest. Vzz is the tensor's principal value of largest size. A coupling is the size of eQVzz/h, for the isotope's tabulated quadrupole moment Q (Stone, IAEA, INDC(NDS)-0833, 2021). A site's number counts its element's sites in the structure's order."], "caution": "Some of these results are doubtful; see the notes after them.", "values": {"sites": {"Y": {"Vzz_1e21_V_per_m2": 3.7, "asymmetry": 0.46}, "Sc1": {"Vzz_1e21_V_per_m2": 3.46, "asymmetry": 0.11, "isotope": "45Sc", "quadrupole_coupling_size_MHz": 18.4, "highest_NQR_line_MHz": 3.94}, "Sc2": {"Vzz_1e21_V_per_m2": -0.33, "asymmetry": 0.83, "isotope": "45Sc", "quadrupole_coupling_size_MHz": 1.77, "highest_NQR_line_MHz": 0.351}, "Cu1": {"Vzz_1e21_V_per_m2": -0.19, "asymmetry": 0.01, "Vzz_axis": "along b", "isotope": "63Cu", "quadrupole_coupling_size_MHz": 0.991, "highest_NQR_line_MHz": 0.496}, "Cu2": {"Vzz_1e21_V_per_m2": -2.5, "asymmetry": 0.35, "Vzz_axis": "along c", "isotope": "63Cu", "quadrupole_coupling_size_MHz": 13.3, "highest_NQR_line_MHz": 6.77}}}, "structure": {"cell": {"a": 3.341, "b": 24.744, "c": 4.84}, "sites": [["Y", "4c", 0, 0.1409, 0.25], ["Sc", "4c", 0, 0.7699, 0.25], ["Sc", "4c", 0, 0.9541, 0.25], ["Cu", "4c", 0, 0.3597, 0.25], ["Cu", "4c", 0, 0.5406, 0.25]], "relaxed_in": "r²SCAN", "starting_structure": "a calculated one from the Alexandria database"}, "ground_state": {"method": "r²SCAN", "program": "dft", "energy_above_hull_meV_per_atom": 62, "magnetic_order": "none"}, "notes_on_the_results": {"notes": ["At Cu1, a coarser mesh of k-points changes the gradient by 8%.", "By Löwdin's projections, Cu1's d orbitals hold 9.69 electrons, and dxy + dx²−y² − (dxz + dyz)/2 − dz² is 0.00, with z along the axis of Vzz; Cu2's d orbitals hold 9.70 electrons, and dxy + dx²−y² − (dxz + dyz)/2 − dz² is −0.01, with z along the axis of Vzz. These counts move charge from anions to cations, so they compare only between sites with like neighbours, and to about 0.03 electron. A positive imbalance makes Vzz more positive, but uneven p orbitals, which aren't counted, often outweigh it.", "At Y, Sc1 and Sc2, a coarser mesh of k-points may change the gradient by up to a quarter, or by 0.04 × 10²¹ V/m² where it is small.", "Where the asymmetry is near 1, Vzz's sign and axis say little."]}, "run_times": {"this_property": ["r²SCAN single point with electric field gradients, 2 runs (10 atoms): 21 s (1,120 k-points) and 31 s (2,340 k-points) on 16 vCPUs (AMD EPYC).", "r²SCAN single point (10 atoms, 450 k-points): 41 s on 4 vCPUs (AMD EPYC).", "Together these used 17 vCPU-minutes."]}}